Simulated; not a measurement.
{"material": "amorphous Ta₅₆Ga₃₀Hf₁₄ oxide", "nominal_atomic_percent": {"Ga": 9.58, "Hf": 4.47, "O": 68.05, "Ta": 17.89}, "how_its_cells_were_made": "The learned potential PET-MAD-S 1.6 cooled 6 melts of about 100 atoms (starting temperature 4100 to 4500 K) at 90 to 98 K/ps, with its pressure corrected to DFT's, to 45% of their starting temperature, and then to 300 K in a few ps. VASP, in r²SCAN+rVV10 without spin, then relaxed each glass's atoms and volume at 0 K. Springs kept the hot anions from pairing. So fast a quench leaves more disorder than a real glass has, and the composition may really crystallise or unmix.", "cell": "Number 6 of 6. One cell's values scatter about the glass's.", "atoms_in_the_cell": {"Ga": 9, "Hf": 5, "O": 71, "Ta": 19}, "structure": {"method": "A learned potential's quench, last relaxed in r²SCAN+rVV10 by our DFT code.", "cubic_cell_side_angstrom": 11.174, "positions_angstrom": {"Ga": [[10.83, 2.49, 9.19], [2.79, 6.92, 6.95], [7.61, 1.27, 8.85], [4.14, 10.07, 10.25], [6.92, 6.73, 5.04], [5.69, 7.94, 7.89], [6.39, 3.95, 3.72], [10.87, 6.33, 6.04], [1.07, 0.29, 3.73]], "Hf": [[1.25, 3.71, 4.21], [9.72, 4.93, 2.97], [8.24, 3.54, 10.91], [4.4, 4.96, 9.17], [10.53, 8.11, 0.37]], "O": [[0.91, 7.75, 1.57], [1.79, 1.91, 3.79], [10.77, 5.12, 4.75], [2.17, 8.74, 6.87], [6.32, 4.65, 8.55], [10.26, 10.08, 0.26], [2.97, 10.17, 8.78], [6.76, 4.53, 0.68], [2.37, 7.35, 9.15], [8.01, 10.67, 9.14], [5.95, 2.45, 4.84], [5.54, 9.13, 9.48], [8.6, 5.23, 9.9], [9.2, 9.3, 2.67], [6.02, 0.28, 2.67], [1.89, 3.48, 6.09], [2.01, 3.07, 0.91], [3.81, 9.14, 0.6], [7.42, 7.63, 9.06], [6.69, 10.27, 0.42], [0.24, 7.86, 5.15], [9.63, 6.65, 1.74], [10.52, 2.98, 3.64], [0.12, 9.75, 7.9], [4.85, 9.29, 6.91], [3.06, 8.2, 3.49], [6.38, 7.3, 1.64], [1.05, 6.3, 7.29], [8.15, 6.18, 3.65], [8.15, 4.33, 7.05], [5.25, 5.07, 2.84], [1.65, 10.41, 2.27], [2.42, 4.66, 8.65], [9.43, 9.36, 6.04], [4.46, 3.75, 7.22], [6.76, 2.07, 10.34], [8.47, 0.75, 3.78], [2.83, 4.59, 3.25], [2.34, 0.7, 0.07], [4.35, 11.05, 4.99], [2.82, 6.13, 5.3], [6.99, 7.01, 6.83], [10.86, 0.88, 2.15], [10.72, 10.68, 4.51], [4.39, 6.57, 7.79], [10.97, 4.31, 9.22], [5.25, 7.18, 4.52], [8.09, 3.52, 3.27], [9.01, 2.43, 9.22], [1.11, 2.03, 8.27], [5.21, 6.41, 10.35], [6.79, 1.83, 7.33], [4.76, 0.55, 10.68], [3.76, 2.74, 9.44], [9.57, 3.63, 1.24], [7.12, 10.66, 5.42], [4.91, 2.21, 1.35], [11.05, 7.52, 9.69], [1.8, 10.61, 5.38], [3.97, 4.43, 0.15], [1.38, 5.71, 11.03], [3.44, 1.05, 7.16], [1.33, 9.53, 10.82], [3.47, 6.5, 1.66], [7.52, 8.45, 4.14], [11.0, 1.44, 10.67], [0.55, 4.9, 2.35], [8.45, 8.25, 0.29], [8.03, 1.62, 1.16], [9.67, 6.48, 7.4], [6.34, 4.87, 5.31]], "Ta": [[3.52, 2.19, 0.04], [3.81, 6.39, 3.76], [5.97, 0.58, 4.48], [8.11, 5.89, 8.2], [8.72, 10.03, 4.45], [9.31, 1.97, 2.6], [1.45, 8.96, 9.03], [6.25, 0.92, 0.77], [2.15, 4.89, 1.35], [0.24, 9.48, 5.98], [2.69, 2.76, 7.59], [2.47, 8.73, 1.82], [0.5, 0.13, 0.54], [0.87, 5.77, 9.19], [5.4, 5.78, 0.91], [3.42, 10.4, 6.6], [7.39, 9.24, 10.14], [6.37, 3.61, 6.83], [8.1, 7.72, 2.35]]}}, "density": {"method": "The volume that VASP's r²SCAN+rVV10 gave after the learned potential's quench.", "known_error": "It was 4% from the measured density (root mean square) in 45 oxide glasses and dense films.", "g_per_cm3": 7.25}, "thermal_conductivity": {"method": "Calculated by the harmonic theory of Allen and Feldman, in r²SCAN+rVV10 without spin, by our plane-wave PAW DFT code. That relaxed the cell's atoms again at its volume, to 0.003 eV/Å, and found its force constants by perturbation theory, at 500 eV and Γ. They were interpolated to 4×4×4 wavevectors, with the long-ranged forces of the Born charges. A mode's diffusivity sums its couplings to the others by the heat flux, and we gave that sum's delta function a Gaussian's standard deviation of 1.1 meV, which is four spacings of the lower half of the modes. The modes have Bose–Einstein statistics, and the structure is frozen at every temperature. Anharmonicity, the long free paths of sound waves, any electrons' heat and a film's interfaces are left out.", "known_error": "It usually reads low, and it failed its check on films. For about 55 bulk oxide glasses at room temperature, it gave a median 0.8 of the measured value, and 0.65 to 1.1 for eight in ten. About a quarter of those were measured as diffusivities, which we multiplied by our own heat capacities. For 19 oxide and nitride films the median was 0.8 too, but that range was 0.5 to 1.6, and it predicted the changes between one laboratory's films no better than assuming none. In–Zn and In–Ga–Zn oxides read 0.45 to 0.75, and no oxide of Hf or Zr could be checked. Other temperatures are nearly unchecked, and the cold values can be much lower still, as Si₃N₄'s was at 100 K.", "at_300_k_w_per_m_k": 0.696, "along_x_y_and_z_at_300_k_w_per_m_k": [0.706, 0.698, 0.683], "by_temperature_w_per_m_k": {"100 K": 0.374, "150 K": 0.494, "200 K": 0.581, "250 K": 0.647, "300 K": 0.696, "400 K": 0.761, "500 K": 0.799, "600 K": 0.823}}, "dielectric_response": {"method": "Perturbation theory in r²SCAN+rVV10 by our DFT code, on a shifted 2×2×2 mesh, with the ions' part from the harmonic modes at Γ. One soft mode can dominate that part in a cell.", "known_error": "These weren't themselves checked against measurements. In 356 oxide cells both constants were a median 2% above those of a method in VASP, whose static constant erred by about 25% against measured oxides. That one was 1.6 to 1.8 times too high for five of nine films with much La or Zr, and only 0.4 to 0.6 of the four highest measured constants, those of Nb₂O₅, SrTa₂O₆, LaLuO₃ and a bismuth borate.", "electronic_dielectric_constant": 4.0, "static_dielectric_constant": 14.9, "mean_born_charges_e": {"Ga": 3.32, "Hf": 5.0, "O": -2.31, "Ta": 5.75}}, "run_times": ["r²SCAN+rVV10 relaxation, perturbation theory with a field and Allen–Feldman sums in our DFT code (104 atoms): 687 s on 16 vCPUs (AMD EPYC)."]}